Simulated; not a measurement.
{"formula": "C14H14Cl2N4Zn", "space_group": "P2_1", "property": "surface energy and band edges", "of": {"face": "(1 1 -1)", "terminations": ["H (out of CH3), with H (out of CH2) at 0.21 Å, HCl (out of CHCl) at 0.34 Å, half a plane of H at 0.54 Å, 2 H at 0.68 Å, half a plane of C at 0.92 Å, C at 1.14 Å, C at 1.31 Å, C (out of CH) at 1.40 Å, CN2 at 1.64 Å, C (out of CN) at 1.80 Å, ZnC3N3H3 (out of ZnC3N4H3) at 2.19 Å, 3 C at 2.44 Å, CH3 (out of C2H4) at 2.65 Å, C at 2.84 Å, C at 3.10 Å, N (out of NH) at 3.25 Å, CH3 (out of C2H3) at 3.45 Å, CH at 3.92 Å, HCl2 at 4.09 Å, half a plane of H at 4.24 Å and C at 4.41 Å beneath it as cut", "half a plane of H, with C (out of C2H3) at 0.77 Å, H (out of NH) at 0.92 Å, C at 1.24 Å, CH (out of C2H4) at 1.53 Å, N (out of ZnC3N4H3) at 2.23 Å, N (out of CN) at 2.40 Å, H (out of CH) at 2.79 Å, ZnCCl (out of ZnC2Cl) at 3.38 Å, half a plane of H at 3.71 Å, C (out of CHCl) at 3.89 Å, CH (out of CH2) at 4.08 Å, CH2 (out of CH3) at 4.27 Å and H at 4.57 Å beneath it as cut"]}, "method": {"name": "r²SCAN+rVV10 on a slab", "program": "dft"}, "notes": ["The cut isn't flat, but goes round some atoms.", "The cut breaks 0.7 Zn–N (2.01 Å) bonds per nm², for the two new faces together.", "The slab's two sides differ, so its energy and stress are their means, and any pair of numbers is in the order of the terminations.", "The slab is bare and stoichiometric. A learned potential (PET-OMat) chose its cut.", "The remaining notes are on the crystal's structure and ground state.", "The gap in r²SCAN+rVV10 is typically 20 to 30% too narrow, by our tests."], "caution": "Some of these results are doubtful; see the notes after them.", "structure": {"cell": {"a": 7.494, "b": 10.89, "c": 8.915, "beta": 96.53}, "sites": [["Zn", "2a", 0.1918, -0.0004, 0.2996], ["C", "2a", 0.0547, 0.279, 0.7532], ["C", "2a", 0.1445, 0.4775, 0.231], ["C", "2a", 0.1459, 0.5524, 0.9638], ["C", "2a", 0.1966, 0.489, 0.3849], ["C", "2a", 0.1981, 0.2351, 0.8521], ["C", "2a", 0.2101, 0.5586, 0.1296], ["C", "2a", 0.2469, 0.3323, 0.9476], ["C", "2a", 0.2565, 0.9563, 0.6284], ["C", "2a", 0.3122, 0.5824, 0.439], ["C", "2a", 0.3273, 0.6519, 0.1844], ["C", "2a", 0.3567, 0.8917, 0.7437], ["C", "2a", 0.3773, 0.6649, 0.3389], ["C", "2a", 0.4642, 0.814, 0.6701], ["C", "2a", 0.4993, 0.7681, 0.3993], ["N", "2a", 0.0173, 0.3952, 0.7871], ["N", "2a", 0.1361, 0.4266, 0.9069], ["N", "2a", 0.2977, 0.9198, 0.4933], ["N", "2a", 0.4265, 0.8333, 0.521], ["H", "2a", 0.0234, 0.7336, 0.3399], ["H", "2a", 0.0103, 0.5907, 0.9422], ["H", "2a", 0.0536, 0.404, 0.1908], ["H", "2a", 0.1459, 0.4246, 0.4624], ["H", "2a", 0.1576, 0.0275, 0.6334], ["H", "2a", 0.2329, 0.6058, 0.898], ["H", "2a", 0.2588, 0.1453, 0.8568], ["H", "2a", 0.3498, 0.5916, 0.5597], ["H", "2a", 0.353, 0.9025, 0.8636], ["H", "2a", 0.3508, 0.3415, 0.0406], ["H", "2a", 0.3772, 0.7167, 0.1064], ["H", "2a", 0.3694, 0.2335, 0.5529], ["H", "2a", 0.4352, 0.2473, 0.2887], ["H", "2a", 0.4805, 0.3343, 0.689], ["Cl", "2a", 0.0778, 0.1775, 0.3696], ["Cl", "2a", 0.3943, 0.0206, 0.1349]], "relaxed_in": "r²SCAN+rVV10", "starting_structure": "a measured one from the Crystallography Open Database", "slab": {"atoms": 210, "thickness_A": 15.9, "surface_cell": {"a": 10.97, "b": 13.22, "gamma": 109.6}}}, "values": {"mean_surface_energy_J_per_m2": null, "ionisation_energy_eV": null, "electron_affinity_eV": null}, "ground_state": {"method": "r²SCAN+rVV10", "program": "dft", "energy_above_hull_meV_per_atom": 222, "magnetic_order": "none"}, "notes_on_the_results": {"notes": ["As cut, the slab has an electric field inside, from a polar cut or from charge that passes between its sides, and it wasn't relaxed. Another termination of this face needn't have one. Such a field tilts a slab's levels, and makes its energy depend on its thickness. So its figures are unreliable, and none is given as a value."], "on_the_method": {"known_error": "None applies, since it gives no value."}}, "run_times": {"this_property": ["The learned potential PET-OMat, first guess at the structure, which DFT may not use (70 atoms): 48 s on 4 vCPUs (AMD EPYC).", "The learned potential PET-OMat, screening and relaxations of candidate slabs, 7 runs: from 8 s (at most 128 atoms) to 11 min (at most 200 atoms, 7 faces) on 16 vCPUs, summing to 34 min.", "r²SCAN+rVV10 relaxation in a fixed cell, 4 runs (4 k-points, cell with vacuum): from 78 s (140 atoms, 9 steps) to 3.2 min (210 atoms, 11 steps) on 16 vCPUs (Intel Xeon), summing to 9.0 min.", "r²SCAN+rVV10 single point, 14 runs: from 20 s (70 atoms, 16 k-points) to 8.8 min (140 atoms, 56 k-points, cell with vacuum) on 16 vCPUs (Intel Xeon), summing to 21 min.", "r²SCAN+rVV10 single point with band energies, 4 runs: from 11 s (70 atoms, 8 k-points, bands at 1 k-point) to 3.0 min (210 atoms, 6 k-points, bands at 14 k-points, cell with vacuum) on 16 vCPUs (Intel Xeon), summing to 6.2 min.", "HSE06 single point with band energies (70 atoms, 8 k-points, bands at 2 k-points): 44 s on 32 vCPUs (Intel Xeon).", "HSE06 single point, 2 runs (140 atoms, 4 k-points, cell with vacuum): 2.5 to 3.9 min each on 16 vCPUs (Intel Xeon).", "Together these used 21 vCPU-hours.", "These runs were for 4 cuts of its faces together."]}}